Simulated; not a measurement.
{"formula": "Pd5Ga", "space_group": "Cmmm", "property": "electric field gradients and quadrupole couplings", "method": {"name": "r²SCAN", "program": "our DFT code", "known_error": "In our tests on 74 crystals, 83 quadrupole couplings of various elements lay typically 10% from the measured ones, and within 25% four times in five, though small ones can be far off."}, "notes": ["The gradients are for atoms at rest. Vzz is the tensor's principal value of largest size. A coupling is the size of eQVzz/h, for the isotope's tabulated quadrupole moment Q (Stone, IAEA, INDC(NDS)-0833, 2021). A site's number counts its element's sites in the structure's order."], "caution": "Some of these results are doubtful; see the notes after them.", "values": {"sites": {"Pd1": {"Vzz_1e21_V_per_m2": 4.26, "asymmetry": 0.77, "isotope": "105Pd", "quadrupole_coupling_size_MHz": 68.0, "highest_NQR_line_MHz": 18.7}, "Pd2": {"Vzz_1e21_V_per_m2": 2.61, "asymmetry": 0.1, "isotope": "105Pd", "quadrupole_coupling_size_MHz": 41.7, "highest_NQR_line_MHz": 12.5}, "Pd3": {"Vzz_1e21_V_per_m2": -2.92, "asymmetry": 0.05, "isotope": "105Pd", "quadrupole_coupling_size_MHz": 46.6, "highest_NQR_line_MHz": 14.0}, "Ga": {"Vzz_1e21_V_per_m2": 1.5, "asymmetry": 0.88, "Vzz_axis": "along c", "isotope": "69Ga", "quadrupole_coupling_size_MHz": 6.2, "highest_NQR_line_MHz": 3.48}}}, "structure": {"cell": {"a": 3.897, "b": 11.354, "c": 3.991}, "sites": [["Pd", "2a", 0, 0, 0], ["Pd", "4i", 0, 0.3359, 0], ["Pd", "4j", 0, 0.1623, 0.5], ["Ga", "2c", 0.5, 0, 0.5]], "relaxed_in": "r²SCAN", "starting_structure": "a calculated one from the Alexandria database"}, "ground_state": {"method": "r²SCAN", "program": "our DFT code", "energy_above_hull_meV_per_atom": 22, "magnetic_order": "none"}, "notes_on_the_results": {"notes": ["By Löwdin's projections, Ga's p orbital along the axis of Vzz holds 0.68 electrons, and the two across it 0.72 each on average. These counts move charge from anions to cations, so they compare only between sites with like neighbours, and to about 0.03 electron. In our tests an imbalance of under 0.2 electron followed the gradient poorly.", "The gradient at Pd1, Pd2 and Pd3 is what is left of large parts that cancel. In our repeats of gradients over 0.3 × 10²¹ V/m² that passed our other checks, our DFT code's and VASP's sizes differed by over a quarter at 3 of 36 sites of Pd and 12 of 55 of Pt.", "At Pd1, Pd2 and Pd3, a coarser mesh of k-points may change the gradient by up to a quarter, or by 0.04 × 10²¹ V/m² where it is small.", "Where the asymmetry is near 1, Vzz's sign and axis say little.", "The remaining notes are on the crystal's structure and ground state.", "The crystal lies 22 meV per atom above another structure of this formula, one built by analogy with a form of Pd₅Al, in space group Pnma."]}, "run_times": {"this_property": ["Our DFT code, r²SCAN single point with electric field gradients (6 atoms, 4,500 k-points): 32 s on 16 vCPUs (Intel Xeon).", "Our DFT code, r²SCAN single point with electric field gradients (6 atoms, 2,112 k-points): 49 s on 4 vCPUs (Intel Xeon).", "Our DFT code, r²SCAN single point (6 atoms, 972 k-points): 38 s on 4 vCPUs (Intel Xeon).", "Together these used 14 vCPU-minutes."]}}